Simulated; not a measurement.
{"series": "O between Ru(0001) and Rh(111)", "what_changes": "its amount", "about": "These values are gathered from the members' own records, and the series may have further members that aren't given here. A pair of members is compared in the methods that have both. The methods disagree on it if two put it in opposite orders, each by more than any stated margin, and it's otherwise too close to tell if one is within that margin. Signs are counted likewise. A percentage is null where the mean size is within the margin. Agreement between methods doesn't show that they're right.", "quantities": [{"quantity": "the specific resistance at 300 K, in fΩ m²", "methods_and_checks": ["Landauer transmission at zero bias between perfect leads, by plane-wave DFT, with every method on one structure. The value is 1/G − (1/G₁ + 1/G₂)/2, where G₁ and G₂ are the ballistic conductances of the two leads alone. A join with foreign atoms is in the lowest form that was found with the conductors' faces free to rearrange, and not as a process would leave it. Leads of one conductor are aligned or twinned, so their clean join has no ordinary grain boundary and little or no resistance, whereas two conductors' has its own. Its values can differ twofold between nearly tied forms, or between repeats. This method missed its lab check. On sharp joins of 27 pairs of elemental metals, the main method differed from the resistances measured in cold, mostly sputtered multilayers by a factor of 1.8 on average, with 16 too high, and several off by over threefold. A magnet counted by a quarter of the sum of its two spins' resistances. Without the 4 pairs that mix most in those samples the mean factor was 1.6. Where two pairs' measurements differ by over 75%, it ordered them rightly 83% of the time. Through a layer of h-BN it was many orders of magnitude under the one measurement, whose transferred sheet may not have been in clean contact. We found no usable measurement for a conducting liner, a residue or a compound's join."], "members": [{"member": "about 3 O atoms per nm²", "note": "It has 3.5 per nm². 9:9 cells of Ru:Rh, with their closest rows 0° apart and strains of up to 0.3%. From the bottom up, the repeat's layers of atoms around the O are 9 Ru / 9 Ru / 1 O / 8 Rh / 1 O / 9 Rh / 9 Rh, with 2.1, 1.1, 1.1, 1.2, 1.0 and 2.2 Å between their mean heights. The plane there that the fewest bonds between the leads' atoms cross has 89% as many as in the lower crystal, counting a bond as fading from 2.77 to 3.09 Å. Other forms, in r²SCAN: 0.388 (0.00 J/m² higher, and with moments of up to 0.2 μB) and 0.418 (0.02 J/m² higher).", "r²SCAN": 0.423, "PBEsol": 0.416, "LAK": 0.437}, {"member": "about 7.5 O atoms per nm²", "note": "It has 7.1 per nm². 9:9 cells of Ru:Rh, with their closest rows 0° apart and strains of up to 0.3%. From the bottom up, the repeat's layers of atoms around the O are 9 Ru / 9 Ru / 1 O / 8 Ru / 3 O / 9 Rh / 9 Rh, with 2.2, 1.0, 1.2, 0.8, 1.7 and 2.2 Å between their mean heights. The plane there that the fewest bonds between the leads' atoms cross has 62% as many as in the lower crystal, counting a bond as fading from 2.77 to 3.09 Å. Other forms, in r²SCAN: 0.582 (0.06 J/m² higher) and 0.633 (0.13 J/m² higher).", "r²SCAN": 0.622, "PBEsol": 0.608, "LAK": 0.642}, {"member": "about 15 O atoms per nm²", "note": "It has 15.9 per nm². 9:9 cells of Ru:Rh, with their closest rows 0° apart and strains of up to 0.3%. From the bottom up, the repeat's layers of atoms around the O are 9 Ru / 9 Ru / 9 O / 9 Rh, with 2.2, 1.3 and 2.1 Å between their mean heights. One plane there is crossed by no bond of under 3.09 Å between the leads' atoms. Other forms, in r²SCAN: 0.612 (0.04 J/m² higher) and 0.97 (0.11 J/m² higher).", "r²SCAN": 0.804, "PBEsol": 0.707, "LAK": 0.964}], "agreement": {"margin": 0.02, "all methods": {"on_each_member's_sign": {"agree": 3, "disagree": 0}, "on_each_pair's_order": {"agree": 3, "disagree": 0}}, "PBEsol against r²SCAN": {"on_each_member's_sign": {"agree": 3, "disagree": 0}, "on_each_pair's_order": {"agree": 3, "disagree": 0}, "mean_difference": -0.0393, "mean_absolute_difference_as_percent_of_the_mean_size": 6.4, "mean_absolute_difference_in_changes_between_members_as_percent_of_their_mean_size": 23.6}, "LAK against r²SCAN": {"on_each_member's_sign": {"agree": 3, "disagree": 0}, "on_each_pair's_order": {"agree": 3, "disagree": 0}, "mean_difference": 0.0647, "mean_absolute_difference_as_percent_of_the_mean_size": 10.5, "mean_absolute_difference_in_changes_between_members_as_percent_of_their_mean_size": 38.3}}}, {"quantity": "the least work of separation that was found, with the foreign atoms free to take either face, in J/m²", "methods_and_checks": ["Plane-wave DFT, at 0 K, with the other methods as single points. A join with foreign atoms is in the lowest form that was found with the conductors' faces free to rearrange, and not as a process would leave it. Leads of one conductor are aligned or twinned, so their clean join has no ordinary grain boundary and little or no resistance, whereas two conductors' has its own. Its values can differ twofold between nearly tied forms, or between repeats. The work of separation is the least that was found for a cut at the join, with the foreign atoms free to take any place on either face, so a fast crack may need more. The leads' atoms only relax after each such move, though that can rebuild a face. None comes from or goes to the bulk on parting, so the faces keep any vacancies of the join. Works of adhesion missed our lab check, on 12 similar pairs, nearly all with Cu. Clean cells at 0 K differed from the measurements, most of which were made hot, by 99% of their size on average (10 too high)."], "members": [{"member": "about 3 O atoms per nm²", "note": "It has 3.5 per nm². 9:9 cells of Ru:Rh, with their closest rows 0° apart and strains of up to 0.3%. From the bottom up, the repeat's layers of atoms around the O are 9 Ru / 9 Ru / 1 O / 8 Rh / 1 O / 9 Rh / 9 Rh, with 2.1, 1.1, 1.1, 1.2, 1.0 and 2.2 Å between their mean heights. The plane there that the fewest bonds between the leads' atoms cross has 89% as many as in the lower crystal, counting a bond as fading from 2.77 to 3.09 Å. On parting, 1 Rh of the leads moved by over 1 Å (up to 2.8), and the work includes whatever that rebuilding gains.", "r²SCAN": 3.31, "PBEsol": 3.61, "RPBE": 2.46}, {"member": "about 7.5 O atoms per nm²", "note": "It has 7.1 per nm². 9:9 cells of Ru:Rh, with their closest rows 0° apart and strains of up to 0.3%. From the bottom up, the repeat's layers of atoms around the O are 9 Ru / 9 Ru / 1 O / 8 Ru / 3 O / 9 Rh / 9 Rh, with 2.2, 1.0, 1.2, 0.8, 1.7 and 2.2 Å between their mean heights. The plane there that the fewest bonds between the leads' atoms cross has 62% as many as in the lower crystal, counting a bond as fading from 2.77 to 3.09 Å. On parting, 1 Rh + 1 Ru of the leads moved by over 1 Å (up to 2.9), and the work includes whatever that rebuilding gains.", "r²SCAN": 2.63, "PBEsol": 2.85, "RPBE": 1.81}, {"member": "about 15 O atoms per nm²", "note": "It has 15.9 per nm². 9:9 cells of Ru:Rh, with their closest rows 0° apart and strains of up to 0.3%. From the bottom up, the repeat's layers of atoms around the O are 9 Ru / 9 Ru / 9 O / 9 Rh, with 2.2, 1.3 and 2.1 Å between their mean heights. One plane there is crossed by no bond of under 3.09 Å between the leads' atoms.", "r²SCAN": 1.31, "PBEsol": 1.24, "RPBE": 0.34}], "agreement": {"margin": 0.05, "all methods": {"on_each_member's_sign": {"agree": 3, "disagree": 0}, "on_each_pair's_order": {"agree": 3, "disagree": 0}}, "PBEsol against r²SCAN": {"on_each_member's_sign": {"agree": 3, "disagree": 0}, "on_each_pair's_order": {"agree": 3, "disagree": 0}, "mean_difference": 0.15, "mean_absolute_difference_as_percent_of_the_mean_size": 8.1, "mean_absolute_difference_in_changes_between_members_as_percent_of_their_mean_size": 18.5}, "RPBE against r²SCAN": {"on_each_member's_sign": {"agree": 3, "disagree": 0}, "on_each_pair's_order": {"agree": 3, "disagree": 0}, "mean_difference": -0.88, "mean_absolute_difference_as_percent_of_the_mean_size": 36.4, "mean_absolute_difference_in_changes_between_members_as_percent_of_their_mean_size": 7.5}}}]}